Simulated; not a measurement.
{"formula": "CoPt2Zn", "space_group": "Pmmm", "property": "orbital make-up of the electronic states", "method": {"name": "r²SCAN, with Löwdin's projections of the states", "program": "our DFT code", "known_error": "In our tests on 61 crystals, our DFT code and VASP agreed within 0.05 eV on a centre and 1 point on a share nine times in ten, but another choice of orbitals often changes a share by 10 to 60% of itself, and typically moves a centre by 0.1 eV, or by 0.3 for an early metal's d and 0.7 for a metal's p."}, "notes": ["Our DFT code projects the states on free atoms' orbitals, made orthogonal by Löwdin's method, and our own script averages over energy, so counts and shares are approximate.", "A shell's centre is the mean energy of the middle 80% of its filled states, over all its element's atoms, and its marks are the means around their 10% and 90% points. Its count includes its share of the bonds, so a formally empty shell has one too.", "In our tests against measurement (in arXiv:1505.05245 and arXiv:2007.11150), r²SCAN put the d states of Zn and Cd 1.6 to 3.2 eV too high.", "Energies are from the Fermi level, and states are counted down to −12 eV, or −17 for Zn 3d. A shell may have gaps between its marks, so its centre is a mean and needn't be a level. Weight in a distant band can pull a mark far out, and the centre too.", "Densities of states are of both spins, and are converged to about 5%, except beside narrow peaks and in dips. Those at the Fermi level are averaged over about 0.1 eV, so beside a steep edge they take in its tail.", "The rest of the states lies in shells that aren't named, such as most elements' outer s, or in no orbital, as between the atoms. Most metals' empty p shells aren't projected on, so their neighbours' counts and shares take in part of that weight.", "These states are calculated without spin–orbit coupling, which would split Pt 5d.", "The remaining notes are on the crystal's structure and ground state.", "r²SCAN puts the magnetic metals Cr, Fe and Co too low in energy beside many of their compounds, so one that has been made can seem unstable, most of all where that element is among its competing phases.", "r²SCAN can give a metal moments that are too large, or that the real one lacks, and can choose the wrong order."], "values": {"filled_shells": {"Co 3d": {"electrons_per_atom": 7.6, "centre_eV": -2.67, "lower_mark_eV": -5.0, "upper_mark_eV": -0.7}, "Pt 5d": {"electrons_per_atom": 9.2, "centre_eV": -3.53, "lower_mark_eV": -6.0, "upper_mark_eV": -1.4}, "Zn 3d": {"electrons_per_atom": 10.0, "centre_eV": -7.42, "lower_mark_eV": -7.8, "upper_mark_eV": -6.1}}, "states_at_the_fermi_level_per_eV_per_atom": 0.36, "mean_states_per_eV_per_atom_in_ranges_from_the_fermi_level": {"−1.5 to 0 eV": 0.81, "−0.3 to 0 eV": 0.44, "0 to 0.3 eV": 0.36, "0 to 1.5 eV": 0.53}, "shares_at_the_fermi_level_percent": {"Co 3d": 40, "Pt 5d": 28, "Zn 3d": 1, "the rest": 31}, "states_at_the_fermi_level_per_eV_per_atom_of_its_element": {"Co 3d": 0.58, "Pt 5d": 0.2, "Zn 3d": 0.008}}, "structure": {"cell": {"a": 2.781, "b": 3.573, "c": 5.583}, "sites": [["Co", "1a", 0, 0, 0], ["Pt", "2t", 0.5, 0.5, 0.2473], ["Zn", "1c", 0, 0, 0.5]], "relaxed_in": "r²SCAN", "starting_structure": "a calculated one from the Alexandria database"}, "ground_state": {"method": "r²SCAN", "program": "our DFT code", "energy_above_hull_meV_per_atom": 21, "magnetic_order": "ferromagnetic"}, "notes_on_the_results": {"notes": ["Within 1.5 eV of the Fermi level the density of states, per eV and atom and averaged over about 0.1 eV, is highest (1.45) at the lower end of that range. Within 1.5 eV of the Fermi level it is lowest (0.35) at +0.35 eV."]}, "run_times": {"this_property": ["Our DFT code, r²SCAN single point with density of states (4 atoms, 910 k-points, 5,184-point k-mesh for the density of states, spin-polarised): 46 s on 16 vCPUs (Intel Xeon)."]}}